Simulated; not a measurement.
{"formula": "YbCdGe", "space_group": "P-62m", "property": "Bader charges", "method": {"name": "r²SCAN, with Bader's analysis of the density", "program": "our DFT code", "known_error": "In our tests on over 100 crystals, our DFT code's and VASP's mean charges of an element differed by 0.01 e in the median, and by about 0.3 e at most, in perchlorates, where our DFT code's match a calculation with all the electrons."}, "notes": ["Sites are numbered by element in the order of the structure's list, and are given only where an element's atoms differ by 0.05 e or more.", "A Bader charge is not an oxidation state: in a salt it's usually smaller, and in an alloy it also counts how the atoms share the space.", "Our own script averages the atoms' charges, and gives any maximum of the density on a bond between two like atoms of a non-metal or metalloid to those atoms.", "Electrons between the atoms, as in an electride, count as an atom's unless the density has a maximum there.", "The values leave out spin–orbit coupling.", "The remaining notes are on the crystal's structure and ground state.", "r²SCAN binds trivalent Yb too weakly, by about 0.6 eV for each Yb atom beyond its usual error, and divalent YbCl₂ by 0.4, in our tests against measurement. It also puts Yb's filled 4f levels too high, which narrows the gap of a compound of divalent Yb or closes it."], "caution": "The crystal's structure or ground state is in some doubt; see the notes after the results.", "values": {"mean_charges_e": {"Yb": 1.35, "Cd": -0.09, "Ge": -1.26}, "charges_of_unlike_sites_e": {"Ge1": -1.04, "Ge2": -1.37}, "mean_basin_volumes_Å3": {"Yb": 17.5, "Cd": 22.2, "Ge": 27.0}}, "structure": {"cell": {"a": 7.264, "c": 4.382}, "sites": [["Yb", "3f", 0.4152, 0, 0], ["Cd", "3g", 0.7472, 0, 0.5], ["Ge", "1a", 0, 0, 0], ["Ge", "2d", "1/3", "2/3", 0.5]], "relaxed_in": "r²SCAN", "starting_structure": "a calculated one from the Materials Project"}, "ground_state": {"method": "r²SCAN", "program": "our DFT code", "energy_above_hull_meV_per_atom": 0, "magnetic_order": "none"}, "notes_on_the_results": {"notes": ["The remaining notes are on the crystal's structure and ground state.", "Learned potentials relaxed some other structures of this formula and put them higher, and DFT didn't calculate them, so one may still be lower.", "The ground state's bands, in r²SCAN, touch or overlap only slightly, and that functional can close a real gap.", "Spin–orbit coupling takes the ground state's density of states at the Fermi level from 0.15 to 1.32 per eV per atom. So large a change may come from a sharp peak, and is then unreliable."]}, "run_times": {"this_property": ["Our DFT code, r²SCAN single point with Bader charges (9 atoms, 539 k-points): 59 s on 4 vCPUs (AMD EPYC)."]}}